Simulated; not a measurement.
{"property": "cleavage", "host": "PdSi", "host_structure": "MnP-type", "plane": "(1 0 1)", "series": ["The cleavage of MnP-type PdSi", "The cleavage of MnP-type crystals on (1 0 1)"], "definition": "The work of separation is the energy to part the crystal at a cut, per unit area, and so is the sum of the two new faces' energies. The rigid one moves the two sides apart with no atom relaxed, and the traction is its slope with the opening. The cut is the one with the lowest relaxed work that was found in the plane's own cell, and the lowest work also counts any wider cell that was searched. Griffith's toughness is the stress intensity at which a sharp mode-I crack on this plane releases the lowest work, by anisotropic elasticity in plane strain. It is given as a range over the directions of the crack's front. It leaves out lattice trapping and plastic flow, so a ductile metal's real toughness is far higher. The z axis is the plane's normal, so a slab's upper face is (1 0 1).", "method": "r²SCAN in VASP 6.6.1 (a patched build), on 32 atoms that are 16.5 Å thick, in a cell of 3.45 × 8.29 Å, with about 12.5 Å of vacuum once they're apart. The learned potential PET-MAD ranked 21 cuts of the plane's own cell, and searched the lowest for other forms, in 134 relaxations from shakes and bursts of heat. It searched 3 doubled cells likewise, for reconstructions and stepped cuts, in 1106 more. r²SCAN then relaxed the starts that are listed, and every value and structure here is DFT's. No atom was added or removed, and a reconstruction of a longer period would be missed. Proposed forms in which a layer peels off were left out, since in a metastable crystal they begin another phase. So were clean faces on which the search's heat or hard shakes had put an atom on another element's site, or sunk one metal below another, which takes diffusion. The slab's middle, with 8 of its atoms, was held as in the crystal. The rest was relaxed on 20 k-points, and the energy is on 48 k-points, with Methfessel–Paxton smearing of 0.2 eV and, where its faces differ, a dipole correction. A relaxation had that only if the slab has a gap and its two vacuum levels differ by over 1 eV. The closed cell has the same points in the plane, and its cut was opened by lengthening its third vector, with fewer points along that as it opens, which can move the curve's tail by up to 3% of the work. All values are from plane waves to 600 eV and the PAW datasets Pd_sv_GW and Si. Stresses were corrected for the basis's Pulay stress. Moments, parallel on each face, were tried on any d elements among the atoms that lose bonds. A magnetic state is given if it's over 4 meV lower, so where moments are just setting in, a traction can be too high by a few per cent of the peak. PBEsol, RPBE and r²SCAN+rVV10 repeated the key energies, and the traction at r²SCAN's peak, as single points on its structures, strained to their own lattices, but for r²SCAN+rVV10, which is on r²SCAN's. The other functionals had the starting moments of r²SCAN's magnetic states, and tried no others. Bader's charges are from critic2. Neighbours are listed out to 2.97 Å, or to 1.22 times the nearest one's distance if that is more, and gaps are those on the k-mesh. There is no spin–orbit coupling, zero-point motion or temperature.", "known_errors": "The main method missed its check against published measurements, most of them taken from abstracts or at second hand: Griffith's toughness was off by 64% (1.3 MPa√m) at the median of 12 measured planes of metallic crystals, and too low in 9, as plastic flow adds to the real one, and the order was right in 60% of the pairs whose measurements differ by over 30%. The plane of lowest toughness was one that is seen to cleave most readily in 36 of 47 crystals. In a sample of planes, a finer k-mesh or a thicker slab moved the work by under 1%, but by 3% where a face reconstructs deeply. Single points in a second code, our DFT code, on the same structures gave most works within 2%, and all within about 4%. With dispersion a slab still attracts its images: twice the vacuum raised such functionals' works by up to 0.013 J/m², which is 3% of a layered crystal's. A harder search of the wider cells was then added wherever a wider form competes, except in metallic elements, but such a plane may have a still lower one. The traction is that of the cut of the lowest rigid work, and on the learned potential another cut's peak is over 10% lower in 4% of planes.", "rigid_work_of_separation_J_per_m2": {"r2SCAN": 3.25, "PBEsol": 3.46, "RPBE": 2.58, "r2SCAN+rVV10": 3.78}, "relaxed_work_of_separation_J_per_m2": {"r2SCAN": 2.68, "PBEsol": 2.92, "RPBE": 2.05, "r2SCAN+rVV10": 3.2}, "agreement_on_the_lowest_work": "The methods span 1.15 J/m², or 42% of their mean size.", "peak_traction_GPa": {"r2SCAN": 24.9, "PBEsol": 26.2, "RPBE": 21.2, "r2SCAN+rVV10": 26.0}, "agreement_on_the_traction": "The methods span 5 GPa, or 20% of their mean size.", "opening_at_the_peak_r2SCAN_ang": 0.6, "Griffith_toughness_r2SCAN_MPa_sqrt_m": [0.74, 0.8], "stiffness_along_the_normal_r2SCAN_GPa": 283, "cut": {"bonds_broken_in_the_cell": "4 Pd–Si of 2.47 Å, 2 Pd–Si of 2.53 Å, 4 Si–Si of 2.76 Å, 2 Pd–Pd of 2.88 Å", "outermost_atoms": "1 Si on both faces", "gap_between_its_atomic_planes_ang": 0.85, "bonds_broken_per_nm2": 41.9, "rigid_work_per_broken_bond_r2SCAN_eV": 0.48}, "perfect_crystal_r2SCAN": {"space_group": "Pnma (62)", "conventional_cell_to_which_the_indices_refer": {"a_ang": 5.58, "b_ang": 3.454, "c_ang": 6.128}, "atoms": [{"element": "Si", "neighbours_ang": "1 Pd at 2.437, 2 Pd at 2.465, 1 Pd at 2.528, 2 Pd at 2.593, 2 Si at 2.762", "bader_charge_e": 0.67}, {"element": "Pd", "neighbours_ang": "1 Si at 2.437, 2 Si at 2.465, 1 Si at 2.528, 2 Si at 2.593, 2 Pd at 2.882, 2 Pd at 2.911", "bader_charge_e": -0.67}]}, "rigid_opening_r2SCAN": {"columns": ["opening_ang", "energy_J_per_m2", "traction_GPa"], "rows": ["0 | 0.0 | -0.02", "0.15 | 0.107 | 13.1", "0.3 | 0.365 | 20.5", "0.45 | 0.703 | 24.0", "0.6 | 1.072 | 24.9", "0.8 | 1.556 | 22.9", "1.05 | 2.065 | 17.6", "1.4 | 2.551 | 10.3", "1.9 | 2.901 | 4.45", "2.6 | 3.107 | 1.63", "3.6 | 3.205 | 0.46", "apart | 3.245 | –"]}, "starts_on_the_coarser_mesh_r2SCAN": [{"start": "the rigid cut", "cut": {"bonds_broken_in_the_cell": "2 Pd–Si of 2.44 Å, 4 Pd–Si of 2.59 Å, 2 Pd–Pd of 2.88 Å, 4 Pd–Pd of 2.91 Å", "outermost_atoms": "2 Pd on both faces", "gap_between_its_atomic_planes_ang": 1.55}, "work_J_per_m2": 2.78}, {"start": "the rigid cut", "work_J_per_m2": 3.09}, {"start": "the potential's lowest", "work_J_per_m2": 2.68, "ended": "as the one given"}, {"start": "a shake of the best", "work_J_per_m2": 2.68}], "relaxed_slab_r2SCAN": {"work_function_eV": 5.01, "outermost_atoms_of_either_face": [{"element": "Si", "depth_ang": 0.0, "moved_outwards_ang": -0.36, "moved_sideways_ang": 1.83, "neighbours_ang": "1 Pd at 2.451, 2 Pd at 2.533, 1 Si at 2.596, 2 Pd at 2.785", "bader_charge_e": 0.45}, {"element": "Si", "depth_ang": 0.23, "moved_outwards_ang": 0.01, "moved_sideways_ang": 0.0, "neighbours_ang": "2 Pd at 2.434, 1 Pd at 2.477, 2 Pd at 2.611", "bader_charge_e": 0.58}, {"element": "Pd", "depth_ang": 0.53, "moved_outwards_ang": -0.05, "moved_sideways_ang": 0.05, "neighbours_ang": "1 Si at 2.360, 2 Si at 2.434, 1 Si at 2.451, 1 Pd at 2.815, 2 Pd at 2.926", "bader_charge_e": -0.68}, {"element": "Pd", "depth_ang": 0.59, "moved_outwards_ang": -0.1, "moved_sideways_ang": 0.03, "neighbours_ang": "1 Si at 2.477, 4 Si at 2.529, 1 Pd at 2.816, 2 Pd at 2.887", "bader_charge_e": -0.54}, {"element": "Pd", "depth_ang": 2.07, "moved_outwards_ang": -0.02, "moved_sideways_ang": 0.0, "neighbours_ang": "1 Si at 2.410, 2 Si at 2.449, 1 Si at 2.502, 2 Si at 2.611, 1 Pd at 2.815, 3 Pd at 2.886", "bader_charge_e": -0.73}], "structure": {"cell_ang": [[3.454, 0.0, 0.0], [0.0, 8.288, 0.0], [0.0, 0.0, 28.1]], "atoms_ang": ["Si -2.591 -6.017 6.613", "Si -0.863 -1.934 6.840", "Pd -2.591 -3.622 7.139", "Pd -0.863 0.516 7.205", "Pd -2.591 -1.267 8.680", "Pd -0.863 2.899 8.706", "Si -2.591 1.128 8.944", "Si -2.591 4.656 9.499", "Si -0.863 -1.670 10.369", "Si -0.863 1.835 10.984", "Pd -2.591 0.082 11.229", "Pd -0.863 4.255 11.243", "Pd -2.591 2.494 12.788", "Pd -0.863 6.659 12.812", "Si -2.591 4.916 13.049", "Si -2.591 8.404 13.647", "Si -0.863 2.095 14.501", "Si -0.863 5.582 15.099", "Pd -2.591 3.839 15.337", "Pd -0.863 8.005 15.360", "Pd -2.591 6.243 16.906", "Pd -0.863 10.416 16.919", "Si -2.591 8.663 17.165", "Si -2.591 12.168 17.779", "Si -0.863 5.842 18.650", "Si -0.863 9.370 19.205", "Pd -2.591 7.600 19.442", "Pd -0.863 11.765 19.469", "Pd -2.591 9.982 20.943", "Pd -0.863 14.120 21.010", "Si -2.591 12.432 21.309", "Si -0.863 16.515 21.535"]}}, "run_times": ["r²SCAN relaxation of the crystal, in VASP (8 atoms): 1,084 s on 32 vCPUs (AMD EPYC).", "a search of cuts and their faces on the learned potential PET-MAD (32 atoms): 629 s on 16 vCPUs (AMD EPYC).", "r²SCAN relaxation of a slab, in VASP, 3 runs (32 atoms): 1,791 to 2,445 s each on 32 vCPUs (AMD EPYC, Intel Xeon).", "r²SCAN trial of moments, in VASP (32 atoms): 1,158 s on 32 vCPUs (AMD EPYC).", "r²SCAN relaxation of a slab, from a shake, in VASP (32 atoms): 2,927 s on 32 vCPUs (AMD EPYC).", "r²SCAN single point of a slab, in VASP, 4 runs (32 atoms): 440 to 2,655 s each on 32 vCPUs (AMD EPYC).", "r²SCAN single point of the closed cell, in VASP (32 atoms): 883 s on 32 vCPUs (AMD EPYC).", "r²SCAN single point of a partly opened cut, in VASP, 10 runs (32 atoms): 588 to 1,059 s each on 32 vCPUs (AMD EPYC).", "PBEsol relaxation of the crystal, in VASP (8 atoms): 204 s on 32 vCPUs (AMD EPYC).", "PBEsol single point of the closed cell, in VASP (32 atoms): 392 s on 32 vCPUs (AMD EPYC).", "PBEsol single point of a slab, in VASP, 2 runs (32 atoms): 347 to 648 s each on 32 vCPUs (AMD EPYC).", "PBEsol single point of a partly opened cut, in VASP (32 atoms): 552 s on 32 vCPUs (AMD EPYC).", "RPBE relaxation of the crystal, in VASP (8 atoms): 256 s on 32 vCPUs (AMD EPYC).", "RPBE single point of the closed cell, in VASP (32 atoms): 322 s on 32 vCPUs (AMD EPYC).", "RPBE single point of a slab, in VASP, 2 runs (32 atoms): 629 to 774 s each on 32 vCPUs (AMD EPYC).", "RPBE single point of a partly opened cut, in VASP (32 atoms): 525 s on 32 vCPUs (AMD EPYC).", "r²SCAN+rVV10 single point of the closed cell, in VASP (32 atoms): 624 s on 32 vCPUs (AMD EPYC).", "r²SCAN+rVV10 single point of a slab, in VASP, 2 runs (32 atoms): 813 to 1,053 s each on 32 vCPUs (AMD EPYC, Intel Xeon).", "r²SCAN+rVV10 single point of a partly opened cut, in VASP (32 atoms): 667 s on 32 vCPUs (Intel Xeon).", "a search of faces in a wider cell on the learned potential PET-MAD, 6 runs (64 atoms): 371 to 1,562 s each on 16 vCPUs (AMD EPYC, Intel Xeon).", "r²SCAN phonons and stiffness of the unstrained crystal, in VASP (32 atoms): 8,674 s on 32 vCPUs (AMD EPYC)."]}